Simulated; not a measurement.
{"step": "Ge–Ge + H₂ → Ge–H + H–Ge", "site": "a vacancy of O", "place": "1.5 Å into the Ge from interface 1, Ge(001) under GeO₂", "stack": "GeO₂ on Ge(001) (model 2)", "series": ["the reactions of one O vacancy (at O138, a vacancy of O) in a stack of GeO₂ on Ge(001) (model 2), by the reagent"], "model": "The clean cell has 192 atoms and is 11.4 × 11.4 Å in the plane. It repeats 18 Å of Ge and 10 Å of amorphous GeO₂, with no vacuum. In the plane the Ge has r²SCAN's lattice constant (a = 5.677 Å). The film is one small, fully bonded network of about 3.7 g/cm³, which stands in for the glass. The channel's atoms with one, two and three bonds to O number 3, 6 and 1 at interface 1, and 3, 3 and 4 at interface 2. The cell is one of 48 networks that were annealed by switching bonds under a model of springs, with four H atoms on chosen sorts of site. The learned potential PET-MAD relaxed the lowest, and r²SCAN chose among eight for a low energy, a clean gap, a small field in the channel and a usual density. The cell was aged until 47 anneals and pushes with PET-MAD proposed nothing that r²SCAN put 0.01 eV lower. r²SCAN then relaxed its atoms and its period. A real interface has many local structures, and this is only one.", "method": "Plane-wave PAW DFT in our DFT code, with waves that fade out about a cutoff of 510 eV and end at 561, the one k-point (¼, ¼, ¼) and 0.01 eV of Gaussian smearing. A model of springs sketched routes for this step, with its possible partners and the sides from which they meet. A learned potential followed those, and proposed 4 routes. The meta-GGA r²SCAN took a single point at each one's top, and relaxed the ends of each, with all atoms free in a fixed lattice. It ran a climbing-image nudged elastic band of five inner images on 3 of them, and the one with about the lowest top is given, with a preference for the named bonds and for low ends. The screened hybrid HSE06 then relaxed that route's ends and band again. The values in the double range-separated hybrid HISS are single points on HSE06's structures. The values in r²SCAN+rVV10 and the GGA RPBE are single points on r²SCAN's structures. The periodic images of each stage's fitted dipole are removed by this study's own model of layered dielectrics. Every functional's start, top and end were solved with a search for lower electronic states. This is one step at one site of one model, and another mechanism can be lower. The energies have no vibrations, tunnelling or temperature.", "known_errors": "Against 10 measured activation energies of H₂'s reaction with dangling bonds and of the H's loss, with zero-point terms, HSE06 was 0.35 eV off on average (16% of their size). That missed our marks, but beat predicting no change between like cases. The others' mean misses were: HISS 0.36 eV (17%), r²SCAN 0.39 eV (18%). At the Si and Ge of a channel, its barriers counted from H₂ in the gas were on average 0.33 eV too low (21%), and its energies to free an H atom 0.48 eV too high (18%). Some of the measured barriers count from H₂ dissolved in the oxide, which could move that first error by 0.1 eV (6%) either way. Those are all in Si, SiGe, SiC or SiO₂, and no other material's, passivant's or step's energy was checked. In 162 cases drawn at random, a wider search from another seed found a top over 0.1 eV lower in r²SCAN for 11, by up to 1.05 eV (65% of its barrier). In 124 cases, VASP's r²SCAN barrier on the same structures differed by 0.01 eV on average (0.9%). A site alone was relaxed once from the clean stack's structure, with no search for lower forms. ", "notes": ["In r²SCAN another route's end, with the products placed otherwise, lies 0.10 eV under this one's, so the barrier from there is that much higher."], "conventions": "The reaction energy is the end's less the start's. Each is this route's own local minimum, with the reactants or the products side by side, and their lowest form can lie well under it. Atoms keep their numbers in the clean stack, but for added ones and the site's own H, which follow those, and z runs across the layers. Each near atom is given in one periodic image, so a bond may cross the cell's edge. An IAO charge is an atom's charge in our DFT code's intrinsic atomic orbitals.", "bonds_in_HSE06": {"broken": ["Ge94–Ge126", "H193–H194"], "formed": ["Ge94–H194", "Ge126–H193"]}, "barrier_eV": {"HSE06": 2.55, "HISS": 2.74, "r²SCAN": 2.47, "r²SCAN+rVV10": 2.46, "RPBE": 2.45}, "reverse_barrier_eV": {"HSE06": 1.34, "HISS": 1.51, "r²SCAN": 1.28, "r²SCAN+rVV10": 1.27, "RPBE": 1.13}, "reaction_energy_eV": {"HSE06": 1.21, "HISS": 1.23, "r²SCAN": 1.19, "r²SCAN+rVV10": 1.18, "RPBE": 1.32}, "eV over the neutral site alone and H₂ in the gas": {"start": {"HSE06": 0.1, "HISS": 0.06, "r²SCAN": 0.02, "r²SCAN+rVV10": -0.08, "RPBE": 0.3}, "top": {"HSE06": 2.64, "HISS": 2.79, "r²SCAN": 2.49, "r²SCAN+rVV10": 2.37, "RPBE": 2.75}, "end": {"HSE06": 1.31, "HISS": 1.29, "r²SCAN": 1.21, "r²SCAN+rVV10": 1.1, "RPBE": 1.62}}, "agreement_of_the_functionals": {"spread_of_the_barrier": "0.29 eV, or 11% of HSE06's barrier", "all_give_the_reaction_energy_one_sign": true}, "paths": {"HSE06": {"distance_along_it_angstrom": [0.0, 1.04, 2.32, 3.73, 5.26, 6.28, 7.4], "uncorrected_energy_eV": [0.0, 0.01, 0.04, 0.4, 2.55, 1.36, 1.21], "lengths_angstrom": {"Ge94–Ge126": [2.51, 2.51, 2.51, 2.56, 3.14, 3.53, 3.47], "Ge94–H194": [3.11, 3.5, 3.08, 2.66, 1.89, 1.52, 1.53], "Ge126–H193": [3.16, 3.39, 2.94, 2.45, 1.72, 1.52, 1.53], "H193–H194": [0.74, 0.74, 0.75, 0.74, 0.98, 1.84, 2.01]}}, "r²SCAN": {"distance_along_it_angstrom": [0.0, 0.26, 1.54, 2.7, 3.75, 4.81, 5.85], "uncorrected_energy_eV": [0.0, 0.0, 0.17, 0.88, 2.47, 1.32, 1.19], "lengths_angstrom": {"Ge94–Ge126": [2.52, 2.52, 2.53, 2.71, 3.17, 3.54, 3.49], "Ge94–H194": [3.09, 3.09, 2.87, 2.42, 1.9, 1.52, 1.53], "Ge126–H193": [3.16, 3.11, 2.68, 2.25, 1.74, 1.52, 1.53], "H193–H194": [0.74, 0.74, 0.74, 0.75, 0.96, 1.88, 2.03]}}}, "hydrogen's_vibrations_in_r²SCAN": {"moving_atoms_with_all_others_held": ["H193", "H194"], "harmonic_modes_per_cm": {"start": [205, 289, 314, 335, 392, 4382], "top": ["1107i", 650, 966, 1043, 1282, 1774], "end": [576, 582, 727, 901, 2086, 2095], "H₂ in the gas": [4437]}, "zero_point_energy_to_add_eV": {"barrier": {"H": -0.012, "D": -0.009}, "top_over_H₂_in_the_gas": {"H": 0.08, "D": 0.06}, "reverse_barrier": {"H": -0.078, "D": -0.055}, "reaction_energy": {"H": 0.065, "D": 0.046}}}, "rates": {"about": "Estimates as (kT/h) exp(−barrier/kT), with any zero-point term above, and with no entropy or tunnelling. They are for atoms that already lie as at that end, so the supply of a reactant isn't in them. A barrier under 0.15 eV has none, nor has a path with no top between its ends, or an end that is held or that lies over a dip. The isotope ratio is from the harmonic partition functions of the modes above. An error of 0.1 eV is a factor of 18 at 125 °C, and of 6 at 400 °C.", "forward at 125 °C": {"log10_per_second": {"HSE06": -19.2, "HISS": -21.6, "r²SCAN": -18.2, "r²SCAN+rVV10": -18.1, "RPBE": -17.9}, "spread_in_decades": 3.7, "rate_over_that_with_D_for_every_moving_H": 2.5}, "forward at 400 °C": {"log10_per_second": {"HSE06": -5.9, "HISS": -7.3, "r²SCAN": -5.3, "r²SCAN+rVV10": -5.2, "RPBE": -5.1}, "spread_in_decades": 2.2, "rate_over_that_with_D_for_every_moving_H": 2.2}, "reverse at 125 °C": {"log10_per_second": {"HSE06": -3.1, "HISS": -5.2, "r²SCAN": -2.3, "r²SCAN+rVV10": -2.2, "RPBE": -0.4}, "spread_in_decades": 4.8, "rate_over_that_with_D_for_every_moving_H": 2.3}, "reverse at 400 °C": {"log10_per_second": {"HSE06": 3.7, "HISS": 2.4, "r²SCAN": 4.1, "r²SCAN+rVV10": 4.2, "RPBE": 5.3}, "spread_in_decades": 2.9, "rate_over_that_with_D_for_every_moving_H": 1.8}}, "electrons_in_HSE06": {"gap of Ge, eV": 0.67, "start": {"iao_charges": {"H193": 0.0, "H194": 0.0, "Ge126": 0.91, "Ge94": 0.43}}, "top": {"iao_charges": {"H193": -0.04, "H194": 0.07, "Ge126": 1.08, "Ge94": 0.28}, "localised orbitals over the valence edge of Ge": [{"eV": -0.45, "spin": "both", "filling": 1.0, "largest_shares": {"Ge94": 0.11, "H194": 0.07, "H193": 0.07, "Ge88": 0.05}}]}, "end": {"iao_charges": {"H193": -0.09, "H194": -0.1, "Ge126": 0.99, "Ge94": 0.55}}}, "ends_in_HSE06": {"start": [{"atom": "H193", "bonds_angstrom": {"H194": 0.745}}, {"atom": "H194", "bonds_angstrom": {"H193": 0.745}}, {"atom": "Ge126", "bonds_angstrom": {"O165": 1.761, "O152": 1.778, "Ge92": 2.453, "Ge94": 2.507}, "bond_angles_degrees": [95.3, 104.8, 105.7, 110.4, 113.2, 126.6]}, {"atom": "Ge94", "bonds_angstrom": {"O184": 1.785, "Ge88": 2.445, "Ge87": 2.447, "Ge126": 2.507}, "bond_angles_degrees": [100.1, 101.4, 105.2, 113.1, 114.6, 122.8]}], "end": [{"atom": "H193", "bonds_angstrom": {"Ge126": 1.526}}, {"atom": "H194", "bonds_angstrom": {"Ge94": 1.528}}, {"atom": "Ge126", "bonds_angstrom": {"H193": 1.526, "O165": 1.771, "O152": 1.783, "Ge92": 2.512}, "bond_angles_degrees": [91.2, 98.3, 105.8, 110.7, 116.7, 135.5]}, {"atom": "Ge94", "bonds_angstrom": {"H194": 1.528, "O184": 1.777, "Ge87": 2.38, "Ge88": 2.43}, "bond_angles_degrees": [94.8, 103.7, 104.6, 109.4, 118.6, 124.3]}]}, "near_atoms_in_HSE06_angstrom": {"start": {"H194": [-0.23, -1.95, 0.86], "H193": [0.42, -1.77, 1.17], "Ge126": [1.15, 0.89, -0.37], "Ge94": [-0.55, -0.32, -1.77], "O133": [-1.71, 1.25, 1.49], "O184": [-1.77, -1.41, -1.07], "O152": [2.26, -0.27, 0.38], "O165": [0.82, 2.08, 0.88], "O158": [-2.27, -1.3, 2.35], "Ge130": [-1.74, 0.25, 2.92], "Ge99": [-0.72, 2.72, 1.46], "O140": [-0.16, 0.11, 3.6], "Ge88": [0.92, -1.76, -3.09], "Ge92": [2.26, 2.46, -1.89], "Ge120": [3.39, -1.56, -0.1], "Ge87": [-1.95, 1.19, -3.09], "Ge113": [2.27, -3.18, -1.58], "Ge122": [-3.73, -1.66, 1.45], "Ge95": [-3.02, -2.6, -1.54], "Ge125": [-3.38, 2.46, -1.53], "Ge96": [-1.98, 3.98, -0.2], "O156": [-3.68, -2.77, 0.1], "O149": [1.75, -3.28, 2.92], "O181": [0.23, -4.76, 1.09], "O134": [3.98, 1.97, 2.16], "O167": [3.96, -2.34, 1.39], "Ge118": [1.14, -5.04, -0.4], "Ge78": [-0.58, 2.54, -4.61], "Ge97": [3.52, 4.05, -0.58], "Ge80": [-0.55, -3.14, -4.47], "Ge119": [0.83, -4.76, 2.72], "Ge79": [-3.4, -0.23, -4.48]}, "top, those over 0.1 Å from the start": {"H194": [0.0, 0.0, 0.0], "H193": [0.35, 0.04, 0.91], "Ge126": [1.5, 1.06, 0.13], "O133": [-1.55, 1.38, 1.53], "O184": [-1.84, -1.48, -1.19], "O152": [2.68, -0.16, 0.6], "O165": [1.01, 2.45, 1.09], "O158": [-2.14, -1.22, 2.19], "Ge99": [-0.65, 2.92, 1.55], "Ge120": [3.53, -1.58, -0.08], "Ge122": [-3.65, -1.62, 1.39], "O149": [1.86, -3.28, 2.93], "O167": [4.1, -2.47, 1.35], "Ge119": [0.93, -4.76, 2.72]}, "end, those over 0.1 Å from the start": {"H194": [-0.4, 0.77, -1.06], "H193": [0.49, -0.23, 0.44], "Ge126": [1.51, 0.88, 0.21], "Ge94": [-0.82, -0.27, -2.1], "O133": [-1.5, 1.35, 1.5], "O184": [-1.85, -1.41, -1.21], "O152": [2.98, -0.02, 0.67], "O165": [1.11, 2.3, 1.19], "O158": [-2.11, -1.23, 2.2], "Ge130": [-1.61, 0.3, 2.87], "Ge99": [-0.54, 2.85, 1.52], "O140": [-0.05, 0.13, 3.6], "Ge92": [2.17, 2.33, -1.73], "Ge120": [3.62, -1.53, -0.02], "Ge87": [-2.19, 1.23, -3.34], "Ge113": [2.24, -3.05, -1.49], "Ge122": [-3.63, -1.61, 1.4], "O149": [1.91, -3.3, 2.93], "O134": [4.07, 2.06, 2.23], "O167": [4.16, -2.5, 1.37], "Ge119": [0.98, -4.78, 2.74], "Ge79": [-3.56, -0.26, -4.64]}}, "other_routes_in_r²SCAN": ["Its top lies 0.07 eV over the given one's.", "Its top lies 0.06 eV over the given one's."], "run_times": ["r²SCAN relaxation in our DFT code (192 atoms): 68 s on 16 vCPUs (AMD EPYC).", "r²SCAN single point with a search for lower states in our DFT code, 5 runs (191 to 193 atoms): 164 to 398 s each on 16 vCPUs (AMD EPYC, Intel Xeon).", "sketches of the reaction's routes from a model of springs: 5 s on 2 vCPUs (AMD EPYC).", "searches for saddles and their ends with a learned potential, and not DFT (193 atoms): 12 s on one shared H100.", "r²SCAN single point in our DFT code, 4 runs (193 atoms): 67 to 87 s each on 16 vCPUs (AMD EPYC, Intel Xeon, Intel Xeon 6975P-C).", "r²SCAN relaxation of a reaction's end in our DFT code, 9 runs (191 to 193 atoms): 128 to 291 s each on 16 vCPUs (AMD EPYC, Intel Xeon, Intel Xeon 6975P-C).", "r²SCAN elastic band in our DFT code, 3 runs (193 atoms): 1,165 to 2,119 s each on 32 vCPUs (AMD EPYC 9755).", "HSE06 relaxation in our DFT code (192 atoms): 273 s on 32 vCPUs (AMD EPYC).", "HSE06 single point with a search for lower states in our DFT code (192 atoms): 41 s on one H200.", "HSE06 relaxation of a reaction's end in our DFT code, 3 runs (191 to 193 atoms): 245 to 413 s each on 32 vCPUs (AMD EPYC, Intel Xeon).", "HSE06 elastic band in our DFT code (193 atoms): 3,105 s on 32 vCPUs (AMD EPYC).", "HSE06 single point with a search for lower states in our DFT code, 4 runs (191 to 193 atoms): 760 to 902 s each on 32 vCPUs (AMD EPYC).", "HISS single point with a search for lower states in our DFT code, 4 runs (191 to 193 atoms): 781 to 2,121 s each on 32 vCPUs (AMD EPYC, Intel Xeon).", "HISS single point with a search for lower states in our DFT code (192 atoms): 61 s on one H200.", "RPBE single point with a search for lower states in our DFT code, 5 runs (191 to 193 atoms): 127 to 306 s each on 16 vCPUs (AMD EPYC, AMD EPYC 9755, Intel Xeon).", "r²SCAN+rVV10 single point with a search for lower states in our DFT code, 5 runs (191 to 193 atoms): 161 to 563 s each on 16 vCPUs (AMD EPYC, Intel Xeon).", "r²SCAN displacements of hydrogen in our DFT code, 3 runs (193 atoms): 469 to 1,808 s each on 16 vCPUs (Intel Xeon)."]}